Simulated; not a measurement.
{"series": "A radical takes an atom from the surface (the surface: Si(111), with one H on each top Si atom; the site: 1; the bond: to H; the atom's end groups: H; the atom's bonds to the solid: 3)", "what_changes": "the etchant", "about": "These values are gathered from the members' own records, and the series may have further members that aren't given here. A pair of members is compared in the methods that have both. The methods disagree on it if two put it in opposite orders, each by more than any stated margin, and it's otherwise too close to tell if one is within that margin. Signs are counted likewise. A percentage is null where the mean size is within the margin. Agreement between methods doesn't show that they're right.", "quantities": [{"quantity": "the barrier from the lowest earlier minimum on the surface to the saddle, in eV", "methods_and_checks": [{"for": ["Br", "CF₃", "F", "I", "NF₂"], "about": "Plane-wave PAW DFT on slabs in VASP 6.6.1, with no zero-point terms. A learned potential proposed the structures, r²SCAN+rVV10 converged them, and any other method is a single point on those. For five abstractions of H from silanes and germane by H or Br atoms in the gas, whose measured activation energies are 0.03 to 0.22 eV, r²SCAN+rVV10 and HSE06-D3(BJ) gave no barrier, and CCSD(T) on r²SCAN+rVV10's paths was 67% too low, so all missed our mark. These checks, and any counts of repeated searches, are from calculations in our DFT code, another code. The quickest 26 of 28 steps that were searched afresh in both codes had the same sort of outcome, though in one a search found only a part of the path. Their r²SCAN+rVV10 barriers and other energies differed by a mean 0.018 eV (under 2%), and by at most 0.05 eV but for two reaction energies (0.13 and 0.28 eV), whose searches probably found different products. The other 2 weren't compared. RPBE has no dispersion term, so can put a state that dispersion binds, as it does a large adsorbed molecule, far too high. The methods' agreement is therefore also counted without it. A value “on a cluster” is a hybrid's on the slab, corrected to the named method on a cluster that is cut from it, and so isn't independent of that hybrid's."}, {"for": ["OH"], "about": "Plane-wave PAW DFT on slabs in VASP 6.6.1, with no zero-point terms. A learned potential proposed the structures, r²SCAN+rVV10 converged them, and any other method is a single point on those. For five abstractions of H from silanes and germane by H or Br atoms in the gas, whose measured activation energies are 0.03 to 0.22 eV, r²SCAN+rVV10 and HSE06-D3(BJ) gave no barrier, and CCSD(T) on r²SCAN+rVV10's paths was 67% too low, so all missed our mark. These checks, and any counts of repeated searches, are from calculations in our DFT code, another code. The quickest 26 of 28 steps that were searched afresh in both codes had the same sort of outcome, though in one a search found only a part of the path. Their r²SCAN+rVV10 barriers and other energies differed by a mean 0.018 eV (under 2%), and by at most 0.05 eV but for two reaction energies (0.13 and 0.28 eV), whose searches probably found different products. The other 2 weren't compared. RPBE has no dispersion term, so can put a state that dispersion binds, as it does a large adsorbed molecule, far too high. The methods' agreement is therefore also counted without it."}], "members": [{"member": "Br", "note": "Its own record lists a doubt. Its saddle is very loose, or another motion's.", "r²SCAN+rVV10": 0.0, "CCSD(T) on a cluster": 0.0, "HSE06-D3(BJ)": 0.0, "rev-vdW-DF2": 0.0, "RPBE": 0.01, "ωB97M-V on a cluster": 0.0}, {"member": "CF₃", "note": "A path with no barrier was found."}, {"member": "F", "note": "A path with no barrier was found."}, {"member": "I", "note": "Its own record lists a doubt. Its saddle is very loose, or another motion's.", "r²SCAN+rVV10": 0.39, "CCSD(T) on a cluster": 0.25, "HSE06-D3(BJ)": 0.31, "rev-vdW-DF2": 0.43, "RPBE": 0.36, "ωB97M-V on a cluster": 0.31}, {"member": "NF₂", "note": "Its own record lists a doubt.", "r²SCAN+rVV10": 0.41, "CCSD(T) on a cluster": 0.71, "HSE06-D3(BJ)": 0.51, "rev-vdW-DF2": 0.27, "RPBE": 0.43, "ωB97M-V on a cluster": 0.69}, {"member": "OH", "note": "A path with no barrier was found."}], "agreement": {"margin": 0.03, "all methods but CCSD(T) on a cluster and RPBE and ωB97M-V on a cluster": {"on_each_member's_sign": {"agree": 2, "disagree": 0, "too_close_to_tell": 1}, "on_each_pair's_order": {"agree": 2, "disagree": 1}}, "all methods": {"on_each_member's_sign": {"agree": 2, "disagree": 0, "too_close_to_tell": 1}, "on_each_pair's_order": {"agree": 2, "disagree": 1}}, "HSE06-D3(BJ) against r²SCAN+rVV10": {"on_each_member's_sign": {"agree": 2, "disagree": 0, "too_close_to_tell": 1}, "on_each_pair's_order": {"agree": 2, "disagree": 0, "too_close_to_tell": 1}, "mean_difference": 0.00667, "mean_absolute_difference_as_percent_of_the_mean_size": 22.5, "mean_absolute_difference_in_changes_between_members_as_percent_of_their_mean_size": 43.9}, "rev-vdW-DF2 against r²SCAN+rVV10": {"on_each_member's_sign": {"agree": 2, "disagree": 0, "too_close_to_tell": 1}, "on_each_pair's_order": {"agree": 2, "disagree": 0, "too_close_to_tell": 1}, "mean_difference": -0.0333, "mean_absolute_difference_as_percent_of_the_mean_size": 22.5, "mean_absolute_difference_in_changes_between_members_as_percent_of_their_mean_size": 43.9}, "CCSD(T) on a cluster against r²SCAN+rVV10": {"on_each_member's_sign": {"agree": 2, "disagree": 0, "too_close_to_tell": 1}, "on_each_pair's_order": {"agree": 2, "disagree": 0, "too_close_to_tell": 1}, "mean_difference": 0.0533, "mean_absolute_difference_as_percent_of_the_mean_size": 55.0, "mean_absolute_difference_in_changes_between_members_as_percent_of_their_mean_size": 107.3}, "RPBE against r²SCAN+rVV10": {"on_each_member's_sign": {"agree": 2, "disagree": 0, "too_close_to_tell": 1}, "on_each_pair's_order": {"agree": 2, "disagree": 0, "too_close_to_tell": 1}, "mean_difference": 0.0, "mean_absolute_difference_as_percent_of_the_mean_size": 7.5, "mean_absolute_difference_in_changes_between_members_as_percent_of_their_mean_size": 12.2}, "ωB97M-V on a cluster against r²SCAN+rVV10": {"on_each_member's_sign": {"agree": 2, "disagree": 0, "too_close_to_tell": 1}, "on_each_pair's_order": {"agree": 2, "disagree": 0, "too_close_to_tell": 1}, "mean_difference": 0.0667, "mean_absolute_difference_as_percent_of_the_mean_size": 45.0, "mean_absolute_difference_in_changes_between_members_as_percent_of_their_mean_size": 87.8}}}, {"quantity": "the largest rise on the whole way from the reactants to the products, any desorption included, in eV", "methods_and_checks": [{"for": ["Br", "CF₃", "F", "I", "NF₂"], "about": "Plane-wave PAW DFT on slabs in VASP 6.6.1, with no zero-point terms. A learned potential proposed the structures, r²SCAN+rVV10 converged them, and any other method is a single point on those. For five abstractions of H from silanes and germane by H or Br atoms in the gas, whose measured activation energies are 0.03 to 0.22 eV, r²SCAN+rVV10 and HSE06-D3(BJ) gave no barrier, and CCSD(T) on r²SCAN+rVV10's paths was 67% too low, so all missed our mark. These checks, and any counts of repeated searches, are from calculations in our DFT code, another code. The quickest 26 of 28 steps that were searched afresh in both codes had the same sort of outcome, though in one a search found only a part of the path. Their r²SCAN+rVV10 barriers and other energies differed by a mean 0.018 eV (under 2%), and by at most 0.05 eV but for two reaction energies (0.13 and 0.28 eV), whose searches probably found different products. The other 2 weren't compared. RPBE has no dispersion term, so can put a state that dispersion binds, as it does a large adsorbed molecule, far too high. The methods' agreement is therefore also counted without it. A value “on a cluster” is a hybrid's on the slab, corrected to the named method on a cluster that is cut from it, and so isn't independent of that hybrid's."}, {"for": ["OH"], "about": "Plane-wave PAW DFT on slabs in VASP 6.6.1, with no zero-point terms. A learned potential proposed the structures, r²SCAN+rVV10 converged them, and any other method is a single point on those. For five abstractions of H from silanes and germane by H or Br atoms in the gas, whose measured activation energies are 0.03 to 0.22 eV, r²SCAN+rVV10 and HSE06-D3(BJ) gave no barrier, and CCSD(T) on r²SCAN+rVV10's paths was 67% too low, so all missed our mark. These checks, and any counts of repeated searches, are from calculations in our DFT code, another code. The quickest 26 of 28 steps that were searched afresh in both codes had the same sort of outcome, though in one a search found only a part of the path. Their r²SCAN+rVV10 barriers and other energies differed by a mean 0.018 eV (under 2%), and by at most 0.05 eV but for two reaction energies (0.13 and 0.28 eV), whose searches probably found different products. The other 2 weren't compared. RPBE has no dispersion term, so can put a state that dispersion binds, as it does a large adsorbed molecule, far too high. The methods' agreement is therefore also counted without it."}], "members": [{"member": "Br", "note": "Its own record lists a doubt.", "r²SCAN+rVV10": 0.3, "CCSD(T) on a cluster": 0.12, "HSE06-D3(BJ)": 0.31, "rev-vdW-DF2": 0.36, "RPBE": 0.08, "ωB97M-V on a cluster": 0.14}, {"member": "CF₃", "note": "A path with no barrier was found. The rise from the adsorbed complex is unknown."}, {"member": "F", "note": "No saddle was found. Its own record lists a doubt.", "r²SCAN+rVV10": 0.18, "CCSD(T) on a cluster": 0.1, "HSE06-D3(BJ)": 0.17, "rev-vdW-DF2": 0.18, "RPBE": 0.03, "ωB97M-V on a cluster": 0.11}, {"member": "I", "note": "Its own record lists a doubt.", "r²SCAN+rVV10": 0.57, "CCSD(T) on a cluster": 0.45, "HSE06-D3(BJ)": 0.58, "rev-vdW-DF2": 0.63, "RPBE": 0.36, "ωB97M-V on a cluster": 0.53}, {"member": "NF₂", "note": "Its own record lists a doubt.", "r²SCAN+rVV10": 0.41, "CCSD(T) on a cluster": 0.71, "HSE06-D3(BJ)": 0.51, "rev-vdW-DF2": 0.27, "RPBE": 0.5, "ωB97M-V on a cluster": 0.69}, {"member": "OH", "note": "No saddle was found. Its own record lists a doubt.", "r²SCAN+rVV10": 0.14, "HSE06-D3(BJ)": 0.15, "rev-vdW-DF2": 0.15, "RPBE": 0.0}], "agreement": {"margin": 0.03, "all methods but CCSD(T) on a cluster and RPBE and ωB97M-V on a cluster": {"on_each_member's_sign": {"agree": 5, "disagree": 0}, "on_each_pair's_order": {"agree": 8, "disagree": 1, "too_close_to_tell": 1}}, "all methods": {"on_each_member's_sign": {"agree": 3, "disagree": 0, "too_close_to_tell": 2}, "on_each_pair's_order": {"agree": 6, "disagree": 2, "too_close_to_tell": 2}}, "HSE06-D3(BJ) against r²SCAN+rVV10": {"on_each_member's_sign": {"agree": 5, "disagree": 0}, "on_each_pair's_order": {"agree": 9, "disagree": 0, "too_close_to_tell": 1}, "mean_difference": 0.024, "mean_absolute_difference_as_percent_of_the_mean_size": 8.8, "mean_absolute_difference_in_changes_between_members_as_percent_of_their_mean_size": 20.2}, "rev-vdW-DF2 against r²SCAN+rVV10": {"on_each_member's_sign": {"agree": 5, "disagree": 0}, "on_each_pair's_order": {"agree": 8, "disagree": 1, "too_close_to_tell": 1}, "mean_difference": -0.002, "mean_absolute_difference_as_percent_of_the_mean_size": 16.9, "mean_absolute_difference_in_changes_between_members_as_percent_of_their_mean_size": 42.2}, "RPBE against r²SCAN+rVV10": {"on_each_member's_sign": {"agree": 3, "disagree": 0, "too_close_to_tell": 2}, "on_each_pair's_order": {"agree": 8, "disagree": 1, "too_close_to_tell": 1}, "mean_difference": -0.126, "mean_absolute_difference_as_percent_of_the_mean_size": 50.6, "mean_absolute_difference_in_changes_between_members_as_percent_of_their_mean_size": 63.3}, "CCSD(T) on a cluster against r²SCAN+rVV10": {"on_each_member's_sign": {"agree": 4, "disagree": 0}, "on_each_pair's_order": {"agree": 4, "disagree": 1, "too_close_to_tell": 1}, "mean_difference": -0.02, "mean_absolute_difference_as_percent_of_the_mean_size": 46.6, "mean_absolute_difference_in_changes_between_members_as_percent_of_their_mean_size": 115.6}, "ωB97M-V on a cluster against r²SCAN+rVV10": {"on_each_member's_sign": {"agree": 4, "disagree": 0}, "on_each_pair's_order": {"agree": 4, "disagree": 1, "too_close_to_tell": 1}, "mean_difference": 0.0025, "mean_absolute_difference_as_percent_of_the_mean_size": 37.7, "mean_absolute_difference_in_changes_between_members_as_percent_of_their_mean_size": 105.5}}}, {"quantity": "the saddle's energy from the gas, in eV", "methods_and_checks": [{"for": ["Br", "CF₃", "F", "I", "NF₂"], "about": "Plane-wave PAW DFT on slabs in VASP 6.6.1, with no zero-point terms. A learned potential proposed the structures, r²SCAN+rVV10 converged them, and any other method is a single point on those. For five abstractions of H from silanes and germane by H or Br atoms in the gas, whose measured activation energies are 0.03 to 0.22 eV, r²SCAN+rVV10 and HSE06-D3(BJ) gave no barrier, and CCSD(T) on r²SCAN+rVV10's paths was 67% too low, so all missed our mark. These checks, and any counts of repeated searches, are from calculations in our DFT code, another code. The quickest 26 of 28 steps that were searched afresh in both codes had the same sort of outcome, though in one a search found only a part of the path. Their r²SCAN+rVV10 barriers and other energies differed by a mean 0.018 eV (under 2%), and by at most 0.05 eV but for two reaction energies (0.13 and 0.28 eV), whose searches probably found different products. The other 2 weren't compared. RPBE has no dispersion term, so can put a state that dispersion binds, as it does a large adsorbed molecule, far too high. The methods' agreement is therefore also counted without it. A value “on a cluster” is a hybrid's on the slab, corrected to the named method on a cluster that is cut from it, and so isn't independent of that hybrid's."}, {"for": ["OH"], "about": "Plane-wave PAW DFT on slabs in VASP 6.6.1, with no zero-point terms. A learned potential proposed the structures, r²SCAN+rVV10 converged them, and any other method is a single point on those. For five abstractions of H from silanes and germane by H or Br atoms in the gas, whose measured activation energies are 0.03 to 0.22 eV, r²SCAN+rVV10 and HSE06-D3(BJ) gave no barrier, and CCSD(T) on r²SCAN+rVV10's paths was 67% too low, so all missed our mark. These checks, and any counts of repeated searches, are from calculations in our DFT code, another code. The quickest 26 of 28 steps that were searched afresh in both codes had the same sort of outcome, though in one a search found only a part of the path. Their r²SCAN+rVV10 barriers and other energies differed by a mean 0.018 eV (under 2%), and by at most 0.05 eV but for two reaction energies (0.13 and 0.28 eV), whose searches probably found different products. The other 2 weren't compared. RPBE has no dispersion term, so can put a state that dispersion binds, as it does a large adsorbed molecule, far too high. The methods' agreement is therefore also counted without it."}], "members": [{"member": "Br", "note": "Its own record lists a doubt. Its saddle is very loose, or another motion's.", "r²SCAN+rVV10": -0.81, "CCSD(T) on a cluster": -0.5, "HSE06-D3(BJ)": -0.82, "rev-vdW-DF2": -0.87, "RPBE": -0.6, "ωB97M-V on a cluster": -0.46}, {"member": "CF₃", "note": "A path with no barrier was found."}, {"member": "F", "note": "A path with no barrier was found."}, {"member": "I", "note": "Its own record lists a doubt. Its saddle is very loose, or another motion's.", "r²SCAN+rVV10": -0.09, "CCSD(T) on a cluster": -0.03, "HSE06-D3(BJ)": -0.23, "rev-vdW-DF2": -0.16, "RPBE": 0.1, "ωB97M-V on a cluster": 0.03}, {"member": "NF₂", "note": "Its own record lists a doubt.", "r²SCAN+rVV10": 0.29, "CCSD(T) on a cluster": 0.62, "HSE06-D3(BJ)": 0.42, "rev-vdW-DF2": 0.17, "RPBE": 0.5, "ωB97M-V on a cluster": 0.59}, {"member": "OH", "note": "A path with no barrier was found."}], "agreement": {"margin": 0.03, "all methods but CCSD(T) on a cluster and RPBE and ωB97M-V on a cluster": {"on_each_member's_sign": {"agree": 3, "disagree": 0}, "on_each_pair's_order": {"agree": 3, "disagree": 0}}, "all methods": {"on_each_member's_sign": {"agree": 2, "disagree": 1}, "on_each_pair's_order": {"agree": 3, "disagree": 0}}, "HSE06-D3(BJ) against r²SCAN+rVV10": {"on_each_member's_sign": {"agree": 3, "disagree": 0}, "on_each_pair's_order": {"agree": 3, "disagree": 0}, "mean_difference": -0.00667, "mean_absolute_difference_as_percent_of_the_mean_size": 23.5, "mean_absolute_difference_in_changes_between_members_as_percent_of_their_mean_size": 24.5}, "rev-vdW-DF2 against r²SCAN+rVV10": {"on_each_member's_sign": {"agree": 3, "disagree": 0}, "on_each_pair's_order": {"agree": 3, "disagree": 0}, "mean_difference": -0.0833, "mean_absolute_difference_as_percent_of_the_mean_size": 21.0, "mean_absolute_difference_in_changes_between_members_as_percent_of_their_mean_size": 5.5}, "CCSD(T) on a cluster against r²SCAN+rVV10": {"on_each_member's_sign": {"agree": 2, "disagree": 0, "too_close_to_tell": 1}, "on_each_pair's_order": {"agree": 3, "disagree": 0}, "mean_difference": 0.233, "mean_absolute_difference_as_percent_of_the_mean_size": 58.8, "mean_absolute_difference_in_changes_between_members_as_percent_of_their_mean_size": 24.5}, "RPBE against r²SCAN+rVV10": {"on_each_member's_sign": {"agree": 2, "disagree": 1}, "on_each_pair's_order": {"agree": 3, "disagree": 0}, "mean_difference": 0.203, "mean_absolute_difference_as_percent_of_the_mean_size": 51.3, "mean_absolute_difference_in_changes_between_members_as_percent_of_their_mean_size": 1.8}, "ωB97M-V on a cluster against r²SCAN+rVV10": {"on_each_member's_sign": {"agree": 2, "disagree": 0, "too_close_to_tell": 1}, "on_each_pair's_order": {"agree": 3, "disagree": 0}, "mean_difference": 0.257, "mean_absolute_difference_as_percent_of_the_mean_size": 64.7, "mean_absolute_difference_in_changes_between_members_as_percent_of_their_mean_size": 20.9}}}, {"quantity": "the reaction energy, in eV", "methods_and_checks": [{"for": ["Br", "CF₃", "F", "I", "NF₂"], "about": "Plane-wave PAW DFT on slabs in VASP 6.6.1, with no zero-point terms. A learned potential proposed the structures, r²SCAN+rVV10 converged them, and any other method is a single point on those. For five abstractions of H from silanes and germane by H or Br atoms in the gas, whose measured activation energies are 0.03 to 0.22 eV, r²SCAN+rVV10 and HSE06-D3(BJ) gave no barrier, and CCSD(T) on r²SCAN+rVV10's paths was 67% too low, so all missed our mark. These checks, and any counts of repeated searches, are from calculations in our DFT code, another code. The quickest 26 of 28 steps that were searched afresh in both codes had the same sort of outcome, though in one a search found only a part of the path. Their r²SCAN+rVV10 barriers and other energies differed by a mean 0.018 eV (under 2%), and by at most 0.05 eV but for two reaction energies (0.13 and 0.28 eV), whose searches probably found different products. The other 2 weren't compared. RPBE has no dispersion term, so can put a state that dispersion binds, as it does a large adsorbed molecule, far too high. The methods' agreement is therefore also counted without it. A value “on a cluster” is a hybrid's on the slab, corrected to the named method on a cluster that is cut from it, and so isn't independent of that hybrid's."}, {"for": ["OH"], "about": "Plane-wave PAW DFT on slabs in VASP 6.6.1, with no zero-point terms. A learned potential proposed the structures, r²SCAN+rVV10 converged them, and any other method is a single point on those. For five abstractions of H from silanes and germane by H or Br atoms in the gas, whose measured activation energies are 0.03 to 0.22 eV, r²SCAN+rVV10 and HSE06-D3(BJ) gave no barrier, and CCSD(T) on r²SCAN+rVV10's paths was 67% too low, so all missed our mark. These checks, and any counts of repeated searches, are from calculations in our DFT code, another code. The quickest 26 of 28 steps that were searched afresh in both codes had the same sort of outcome, though in one a search found only a part of the path. Their r²SCAN+rVV10 barriers and other energies differed by a mean 0.018 eV (under 2%), and by at most 0.05 eV but for two reaction energies (0.13 and 0.28 eV), whose searches probably found different products. The other 2 weren't compared. RPBE has no dispersion term, so can put a state that dispersion binds, as it does a large adsorbed molecule, far too high. The methods' agreement is therefore also counted without it."}], "members": [{"member": "Br", "note": "Its own record lists a doubt.", "r²SCAN+rVV10": -0.51, "CCSD(T) on a cluster": -0.38, "HSE06-D3(BJ)": -0.52, "rev-vdW-DF2": -0.51, "RPBE": -0.52, "ωB97M-V on a cluster": -0.32}, {"member": "CF₃", "note": "Its own record lists a doubt.", "r²SCAN+rVV10": -1.13, "CCSD(T) on a cluster": -1.29, "HSE06-D3(BJ)": -1.25, "rev-vdW-DF2": -1.2, "RPBE": -1.18, "ωB97M-V on a cluster": -1.27}, {"member": "F", "note": "Its own record lists a doubt.", "r²SCAN+rVV10": -2.49, "CCSD(T) on a cluster": -2.44, "HSE06-D3(BJ)": -2.5, "rev-vdW-DF2": -2.73, "RPBE": -2.6, "ωB97M-V on a cluster": -2.4}, {"member": "I", "note": "Its own record lists a doubt.", "r²SCAN+rVV10": 0.08, "CCSD(T) on a cluster": 0.17, "HSE06-D3(BJ)": 0.04, "rev-vdW-DF2": 0.04, "RPBE": 0.03, "ωB97M-V on a cluster": 0.25}, {"member": "NF₂", "note": "Its own record lists a doubt.", "r²SCAN+rVV10": 0.26, "CCSD(T) on a cluster": 0.13, "HSE06-D3(BJ)": 0.13, "rev-vdW-DF2": 0.15, "RPBE": 0.17, "ωB97M-V on a cluster": 0.15}, {"member": "OH", "note": "Its own record lists a doubt.", "r²SCAN+rVV10": -1.75, "HSE06-D3(BJ)": -1.82, "rev-vdW-DF2": -1.92, "RPBE": -1.86}], "agreement": {"margin": 0.03, "all methods but CCSD(T) on a cluster and RPBE and ωB97M-V on a cluster": {"on_each_member's_sign": {"agree": 6, "disagree": 0}, "on_each_pair's_order": {"agree": 15, "disagree": 0}}, "all methods": {"on_each_member's_sign": {"agree": 5, "disagree": 0, "too_close_to_tell": 1}, "on_each_pair's_order": {"agree": 14, "disagree": 1}}, "HSE06-D3(BJ) against r²SCAN+rVV10": {"on_each_member's_sign": {"agree": 6, "disagree": 0}, "on_each_pair's_order": {"agree": 15, "disagree": 0}, "mean_difference": -0.0633, "mean_absolute_difference_as_percent_of_the_mean_size": 6.1, "mean_absolute_difference_in_changes_between_members_as_percent_of_their_mean_size": 4.8}, "rev-vdW-DF2 against r²SCAN+rVV10": {"on_each_member's_sign": {"agree": 6, "disagree": 0}, "on_each_pair's_order": {"agree": 15, "disagree": 0}, "mean_difference": -0.105, "mean_absolute_difference_as_percent_of_the_mean_size": 10.1, "mean_absolute_difference_in_changes_between_members_as_percent_of_their_mean_size": 8.2}, "RPBE against r²SCAN+rVV10": {"on_each_member's_sign": {"agree": 5, "disagree": 0, "too_close_to_tell": 1}, "on_each_pair's_order": {"agree": 15, "disagree": 0}, "mean_difference": -0.07, "mean_absolute_difference_as_percent_of_the_mean_size": 6.8, "mean_absolute_difference_in_changes_between_members_as_percent_of_their_mean_size": 3.6}, "CCSD(T) on a cluster against r²SCAN+rVV10": {"on_each_member's_sign": {"agree": 5, "disagree": 0}, "on_each_pair's_order": {"agree": 9, "disagree": 1}, "mean_difference": -0.004, "mean_absolute_difference_as_percent_of_the_mean_size": 12.5, "mean_absolute_difference_in_changes_between_members_as_percent_of_their_mean_size": 11.9}, "ωB97M-V on a cluster against r²SCAN+rVV10": {"on_each_member's_sign": {"agree": 5, "disagree": 0}, "on_each_pair's_order": {"agree": 9, "disagree": 1}, "mean_difference": 0.04, "mean_absolute_difference_as_percent_of_the_mean_size": 15.7, "mean_absolute_difference_in_changes_between_members_as_percent_of_their_mean_size": 14.0}}}, {"quantity": "the adsorption energy, in eV", "methods_and_checks": ["Plane-wave PAW DFT on slabs in VASP 6.6.1, with no zero-point terms. A learned potential proposed the structures, r²SCAN+rVV10 converged them, and any other method is a single point on those. For five abstractions of H from silanes and germane by H or Br atoms in the gas, whose measured activation energies are 0.03 to 0.22 eV, r²SCAN+rVV10 and HSE06-D3(BJ) gave no barrier, and CCSD(T) on r²SCAN+rVV10's paths was 67% too low, so all missed our mark. These checks, and any counts of repeated searches, are from calculations in our DFT code, another code. The quickest 26 of 28 steps that were searched afresh in both codes had the same sort of outcome, though in one a search found only a part of the path. Their r²SCAN+rVV10 barriers and other energies differed by a mean 0.018 eV (under 2%), and by at most 0.05 eV but for two reaction energies (0.13 and 0.28 eV), whose searches probably found different products. The other 2 weren't compared. RPBE has no dispersion term, so can put a state that dispersion binds, as it does a large adsorbed molecule, far too high. The methods' agreement is therefore also counted without it. A value “on a cluster” is a hybrid's on the slab, corrected to the named method on a cluster that is cut from it, and so isn't independent of that hybrid's."], "members": [{"member": "CF₃", "note": "Its own record lists a doubt.", "r²SCAN+rVV10": -0.18, "CCSD(T) on a cluster": -0.14, "HSE06-D3(BJ)": -0.15, "rev-vdW-DF2": -0.16, "RPBE": 0.12, "ωB97M-V on a cluster": -0.15}, {"member": "I", "note": "Its own record lists a doubt.", "r²SCAN+rVV10": -0.49, "CCSD(T) on a cluster": -0.28, "HSE06-D3(BJ)": -0.54, "rev-vdW-DF2": -0.59, "RPBE": -0.26, "ωB97M-V on a cluster": -0.27}, {"member": "NF₂", "note": "Its own record lists a doubt.", "r²SCAN+rVV10": -0.11, "CCSD(T) on a cluster": -0.09, "HSE06-D3(BJ)": -0.09, "rev-vdW-DF2": -0.11, "RPBE": 0.07, "ωB97M-V on a cluster": -0.1}], "agreement": {"margin": 0.03, "all methods but CCSD(T) on a cluster and RPBE and ωB97M-V on a cluster": {"on_each_member's_sign": {"agree": 3, "disagree": 0}, "on_each_pair's_order": {"agree": 3, "disagree": 0}}, "all methods": {"on_each_member's_sign": {"agree": 1, "disagree": 2}, "on_each_pair's_order": {"agree": 2, "disagree": 1}}, "HSE06-D3(BJ) against r²SCAN+rVV10": {"on_each_member's_sign": {"agree": 3, "disagree": 0}, "on_each_pair's_order": {"agree": 3, "disagree": 0}, "mean_difference": 0.0, "mean_absolute_difference_as_percent_of_the_mean_size": 12.8, "mean_absolute_difference_in_changes_between_members_as_percent_of_their_mean_size": 21.1}, "rev-vdW-DF2 against r²SCAN+rVV10": {"on_each_member's_sign": {"agree": 3, "disagree": 0}, "on_each_pair's_order": {"agree": 3, "disagree": 0}, "mean_difference": -0.0267, "mean_absolute_difference_as_percent_of_the_mean_size": 15.4, "mean_absolute_difference_in_changes_between_members_as_percent_of_their_mean_size": 31.6}, "CCSD(T) on a cluster against r²SCAN+rVV10": {"on_each_member's_sign": {"agree": 3, "disagree": 0}, "on_each_pair's_order": {"agree": 3, "disagree": 0}, "mean_difference": 0.09, "mean_absolute_difference_as_percent_of_the_mean_size": 34.6, "mean_absolute_difference_in_changes_between_members_as_percent_of_their_mean_size": 50.0}, "RPBE against r²SCAN+rVV10": {"on_each_member's_sign": {"agree": 1, "disagree": 2}, "on_each_pair's_order": {"agree": 2, "disagree": 1}, "mean_difference": 0.237, "mean_absolute_difference_as_percent_of_the_mean_size": 91.0, "mean_absolute_difference_in_changes_between_members_as_percent_of_their_mean_size": 31.6}, "ωB97M-V on a cluster against r²SCAN+rVV10": {"on_each_member's_sign": {"agree": 3, "disagree": 0}, "on_each_pair's_order": {"agree": 3, "disagree": 0}, "mean_difference": 0.0867, "mean_absolute_difference_as_percent_of_the_mean_size": 33.3, "mean_absolute_difference_in_changes_between_members_as_percent_of_their_mean_size": 55.3}}}]}